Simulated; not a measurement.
{"material": "amorphous Ca₀.₈B₀.₂O₁.₁ on GaN", "family": "amorphous insulators on GaN and silicon carbide", "design": {"channel": "GaN", "host": "Ca", "guest": "B", "share": 0.2, "nitrogen": 0}, "what": "one periodic stack of amorphous Ca₀.₈B₀.₂O₁.₁ and GaN(0001), with two interfaces", "formula": "Ca48Ga120B12H18N120O75", "method": "Quenched from the melt with the learned potential PET-MAD, and partly relaxed in r²SCAN with the channel's inner planes held. The barriers use this stack's line-up, HSE06 edges for the channel, and dielectric-dependent PBE0 edges for the vibrating glass. The channel is two mirrored halves, whose backs are capped with hydrogen and face each other across a gap.", "check_against_measurements": {"summary": "Barriers for holes were compared with 18 photoemission values from three groups, mostly of simple oxides on GaN. A change of insulator within one group's values was 0.63 eV off, against 1.03 eV for predicting no change, but among the metal oxides alone it was hardly better than predicting no change. Barriers for electrons failed the same check (1.6 eV off, no better than no change), and oxynitrides, the interface's own dipole and the other properties are unchecked.", "properties": {"barrier for holes": {"bar": "missed, with an error in a change of 0.63 eV, where 0.5 was allowed and predicting no change gives 1.03", "least_change_taken_as_resolved": "0.65 eV"}}, "failed": {"barrier for electrons": "an error in a change of 1.63 eV, against a bar of 0.50 and 1.60 for predicting no change"}}, "known_limit": "Against 12 measured cases on GaN and SiC, ten of this method's conduction edges were within about 0.8 eV, as often high as low. MgO's was about 3 eV too low, and that of an oxide of Al and Ti 1.5 eV too high. So a change in the barrier for electrons between insulators was no better than predicting none.", "caveats": ["By our own rule, a cell is partly crystallised if its cations' strongest Bragg peak is over half a perfect crystal's. Glassy ones have 0.15 to 0.4 of it, and some lie between.", "The hybrid's gaps of these glasses can miss those of real films by about 2 eV either way. Silica's is 9.9 eV against a measured 8.9 (Afanas'ev and Stesmans, 2000), and MgO's barriers on GaN are 2.3 eV for holes and 0.1 for electrons, against a measured 1.2 and 2.8 (Supardan and colleagues, 2019)."], "quench_ps": 13.8, "partly_crystallised": false, "strongest_bragg_peak_of_the_cations": 0.232, "barriers_ev": {"electrons": 1.714, "holes": 0.601}, "r2scan_gap_at_one_k_point_ev": 1.551, "largest_force_left_ev_angstrom": 0.21, "structure_from_learned_potential": {"lattice_angstrom": [[9.567, 5.524, 0.0], [-9.567, 5.524, 0.0], [0.0, 0.0, 53.185]], "sites_fractional": [["Ga", 0.9937, 0.4952, 0.5261], ["Ga", 0.1688, 0.8371, 0.5269], ["Ga", 0.0014, 0.0026, 0.5206], ["Ga", 0.1643, 0.3355, 0.5314], ["Ga", 0.3361, 0.6719, 0.5295], ["Ga", 0.3365, 0.1655, 0.5299], ["Ga", 0.4971, 0.5, 0.5311], ["Ga", 0.6705, 0.8356, 0.5306], ["Ga", 0.4999, 0.003, 0.5287], ["Ga", 0.6631, 0.33, 0.517], ["Ga", 0.8281, 0.6677, 0.5288], ["Ga", 0.8344, 0.166, 0.5306], ["N", 0.1645, 0.6656, 0.5159], ["N", 0.3345, 0.0023, 0.5149], ["N", 0.1702, 0.1706, 0.5166], ["N", 0.3315, 0.5003, 0.5173], ["N", 0.5046, 0.8368, 0.5166], ["N", 0.4969, 0.3348, 0.5154], ["N", 0.6624, 0.6666, 0.5166], ["N", 0.8328, 0.0004, 0.5156], ["N", 0.6704, 0.1657, 0.5149], ["N", 0.8293, 0.5031, 0.5141], ["N", 0.9963, 0.8315, 0.5152], ["N", 0.9987, 0.3296, 0.5158], ["Ga", 0.1678, 0.6667, 0.4792], ["Ga", 0.3341, 0.0008, 0.4789], ["Ga", 0.1695, 0.1701, 0.4789], ["Ga", 0.3329, 0.5004, 0.4803], ["Ga", 0.5005, 0.833, 0.4798], ["Ga", 0.4959, 0.3342, 0.4782], ["Ga", 0.6652, 0.6666, 0.4799], ["Ga", 0.8305, 0.9994, 0.4786], ["Ga", 0.6672, 0.1626, 0.4779], ["Ga", 0.8358, 0.5034, 0.4774], ["Ga", 0.9996, 0.8313, 0.4781], ["Ga", 0.0002, 0.3318, 0.4795], ["N", 0.0, 0.5, 0.4667], ["N", 0.1667, 0.8333, 0.4667], ["N", 0.0, 0.0, 0.4667], ["N", 0.1667, 0.3333, 0.4667], ["N", 0.3333, 0.6667, 0.4667], ["N", 0.3333, 0.1667, 0.4667], ["N", 0.5, 0.5, 0.4667], ["N", 0.6667, 0.8333, 0.4667], ["N", 0.5, 0.0, 0.4667], ["N", 0.6667, 0.3333, 0.4667], ["N", 0.8333, 0.6667, 0.4667], ["N", 0.8333, 0.1667, 0.4667], ["Ga", 0.0, 0.5, 0.4299], ["Ga", 0.1667, 0.8333, 0.4299], ["Ga", 0.0, 0.0, 0.4299], ["Ga", 0.1667, 0.3333, 0.4299], ["Ga", 0.3333, 0.6667, 0.4299], ["Ga", 0.3333, 0.1667, 0.4299], ["Ga", 0.5, 0.5, 0.4299], ["Ga", 0.6667, 0.8333, 0.4299], ["Ga", 0.5, 0.0, 0.4299], ["Ga", 0.6667, 0.3333, 0.4299], ["Ga", 0.8333, 0.6667, 0.4299], ["Ga", 0.8333, 0.1667, 0.4299], ["N", 0.1667, 0.6667, 0.4178], ["N", 0.3333, 1.0, 0.4178], ["N", 0.1667, 0.1667, 0.4178], ["N", 0.3333, 0.5, 0.4178], ["N", 0.5, 0.8333, 0.4178], ["N", 0.5, 0.3333, 0.4178], ["N", 0.6667, 0.6667, 0.4178], ["N", 0.8333, 1.0, 0.4178], ["N", 0.6667, 0.1667, 0.4178], ["N", 0.8333, 0.5, 0.4178], ["N", 0.0, 0.8333, 0.4178], ["N", 1.0, 0.3333, 0.4178], ["Ga", 0.1667, 0.6667, 0.3811], ["Ga", 0.3333, 1.0, 0.3811], ["Ga", 0.1667, 0.1667, 0.3811], ["Ga", 0.3333, 0.5, 0.3811], ["Ga", 0.5, 0.8333, 0.3811], ["Ga", 0.5, 0.3333, 0.3811], ["Ga", 0.6667, 0.6667, 0.3811], ["Ga", 0.8333, 1.0, 0.3811], ["Ga", 0.6667, 0.1667, 0.3811], ["Ga", 0.8333, 0.5, 0.3811], ["Ga", 0.0, 0.8333, 0.3811], ["Ga", 1.0, 0.3333, 0.3811], ["N", 0.0, 0.5, 0.369], ["N", 0.1667, 0.8333, 0.369], ["N", 0.0, 0.0, 0.369], ["N", 0.1667, 0.3333, 0.369], ["N", 0.3333, 0.6667, 0.369], ["N", 0.3333, 0.1667, 0.369], ["N", 0.5, 0.5, 0.369], ["N", 0.6667, 0.8333, 0.369], ["N", 0.5, 0.0, 0.369], ["N", 0.6667, 0.3333, 0.369], ["N", 0.8333, 0.6667, 0.369], ["N", 0.8333, 0.1667, 0.369], ["Ga", 0.0, 0.5, 0.3322], ["Ga", 0.1667, 0.8333, 0.3322], ["Ga", 0.0, 0.0, 0.3322], ["Ga", 0.1667, 0.3333, 0.3322], ["Ga", 0.3333, 0.6667, 0.3322], ["Ga", 0.3333, 0.1667, 0.3322], ["Ga", 0.5, 0.5, 0.3322], ["Ga", 0.6667, 0.8333, 0.3322], ["Ga", 0.5, 0.0, 0.3322], ["Ga", 0.6667, 0.3333, 0.3322], ["Ga", 0.8333, 0.6667, 0.3322], ["Ga", 0.8333, 0.1667, 0.3322], ["N", 0.1667, 0.6667, 0.3202], ["N", 0.3333, 1.0, 0.3202], ["N", 0.1667, 0.1667, 0.3202], ["N", 0.3333, 0.5, 0.3202], ["N", 0.5, 0.8333, 0.3202], ["N", 0.5, 0.3333, 0.3202], ["N", 0.6667, 0.6667, 0.3202], ["N", 0.8333, 1.0, 0.3202], ["N", 0.6667, 0.1667, 0.3202], ["N", 0.8333, 0.5, 0.3202], ["N", 0.0, 0.8333, 0.3202], ["N", 1.0, 0.3333, 0.3202], ["H", 0.3333, 1.0, 0.301], ["H", 0.1667, 0.1667, 0.301], ["H", 0.3333, 0.5, 0.301], ["H", 0.5, 0.8333, 0.301], ["H", 0.6667, 0.6667, 0.301], ["H", 0.6667, 0.1667, 0.301], ["H", 0.8333, 0.5, 0.301], ["H", 0.0, 0.8333, 0.301], ["H", 1.0, 0.3333, 0.301], ["Ga", 0.0009, 0.5005, 0.9973], ["Ga", 0.1592, 0.8349, 0.9978], ["Ga", 0.9931, 0.9901, 0.0001], ["Ga", 0.167, 0.3379, 0.9979], ["Ga", 0.3301, 0.6656, 0.0067], ["Ga", 0.3278, 0.1632, 0.997], ["Ga", 0.5014, 0.5098, 0.9983], ["Ga", 0.6672, 0.8348, 0.0083], ["Ga", 0.4989, 0.0004, 0.9985], ["Ga", 0.6706, 0.3354, 0.9995], ["Ga", 0.8353, 0.6659, 0.0023], ["Ga", 0.8368, 0.1691, 0.9972], ["N", 0.1658, 0.6709, 0.0113], ["N", 0.3304, 0.9985, 0.0106], ["N", 0.1609, 0.1645, 0.0103], ["N", 0.3342, 0.5009, 0.0126], ["N", 0.4984, 0.833, 0.0131], ["N", 0.4979, 0.3365, 0.0099], ["N", 0.6671, 0.6673, 0.0132], ["N", 0.8334, 0.0024, 0.0124], ["N", 0.6672, 0.1653, 0.0112], ["N", 0.836, 0.4997, 0.0125], ["N", 0.9992, 0.8324, 0.014], ["N", 0.0008, 0.3353, 0.0113], ["Ga", 0.1633, 0.6671, 0.0489], ["Ga", 0.3323, 0.0001, 0.0477], ["Ga", 0.1667, 0.1667, 0.0476], ["Ga", 0.3332, 0.4975, 0.0494], ["Ga", 0.4991, 0.835, 0.0506], ["Ga", 0.4994, 0.3328, 0.0474], ["Ga", 0.6665, 0.664, 0.05], ["Ga", 0.8367, 0.0039, 0.0496], ["Ga", 0.6675, 0.1669, 0.0479], ["Ga", 0.8339, 0.4989, 0.0487], ["Ga", 0.0007, 0.8338, 0.0495], ["Ga", 0.0003, 0.3339, 0.0478], ["N", 0.0, 0.5, 0.0609], ["N", 0.1667, 0.8333, 0.0609], ["N", 0.0, 0.0, 0.0609], ["N", 0.1667, 0.3333, 0.0609], ["N", 0.3333, 0.6667, 0.0609], ["N", 0.3333, 0.1667, 0.0609], ["N", 0.5, 0.5, 0.0609], ["N", 0.6667, 0.8333, 0.0609], ["N", 0.5, 0.0, 0.0609], ["N", 0.6667, 0.3333, 0.0609], ["N", 0.8333, 0.6667, 0.0609], ["N", 0.8333, 0.1667, 0.0609], ["Ga", 0.0, 0.5, 0.0977], ["Ga", 0.1667, 0.8333, 0.0977], ["Ga", 0.0, 0.0, 0.0977], ["Ga", 0.1667, 0.3333, 0.0977], ["Ga", 0.3333, 0.6667, 0.0977], ["Ga", 0.3333, 0.1667, 0.0977], ["Ga", 0.5, 0.5, 0.0977], ["Ga", 0.6667, 0.8333, 0.0977], ["Ga", 0.5, 0.0, 0.0977], ["Ga", 0.6667, 0.3333, 0.0977], ["Ga", 0.8333, 0.6667, 0.0977], ["Ga", 0.8333, 0.1667, 0.0977], ["N", 0.1667, 0.6667, 0.1097], ["N", 0.3333, 1.0, 0.1097], ["N", 0.1667, 0.1667, 0.1097], ["N", 0.3333, 0.5, 0.1097], ["N", 0.5, 0.8333, 0.1097], ["N", 0.5, 0.3333, 0.1097], ["N", 0.6667, 0.6667, 0.1097], ["N", 0.8333, 1.0, 0.1097], ["N", 0.6667, 0.1667, 0.1097], ["N", 0.8333, 0.5, 0.1097], ["N", 0.0, 0.8333, 0.1097], ["N", 1.0, 0.3333, 0.1097], ["Ga", 0.1667, 0.6667, 0.1465], ["Ga", 0.3333, 1.0, 0.1465], ["Ga", 0.1667, 0.1667, 0.1465], ["Ga", 0.3333, 0.5, 0.1465], ["Ga", 0.5, 0.8333, 0.1465], ["Ga", 0.5, 0.3333, 0.1465], ["Ga", 0.6667, 0.6667, 0.1465], ["Ga", 0.8333, 1.0, 0.1465], ["Ga", 0.6667, 0.1667, 0.1465], ["Ga", 0.8333, 0.5, 0.1465], ["Ga", 0.0, 0.8333, 0.1465], ["Ga", 1.0, 0.3333, 0.1465], ["N", 0.0, 0.5, 0.1585], ["N", 0.1667, 0.8333, 0.1585], ["N", 0.0, 0.0, 0.1585], ["N", 0.1667, 0.3333, 0.1585], ["N", 0.3333, 0.6667, 0.1585], ["N", 0.3333, 0.1667, 0.1585], ["N", 0.5, 0.5, 0.1585], ["N", 0.6667, 0.8333, 0.1585], ["N", 0.5, 0.0, 0.1585], ["N", 0.6667, 0.3333, 0.1585], ["N", 0.8333, 0.6667, 0.1585], ["N", 0.8333, 0.1667, 0.1585], ["Ga", 0.0, 0.5, 0.1953], ["Ga", 0.1667, 0.8333, 0.1953], ["Ga", 0.0, 0.0, 0.1953], ["Ga", 0.1667, 0.3333, 0.1953], ["Ga", 0.3333, 0.6667, 0.1953], ["Ga", 0.3333, 0.1667, 0.1953], ["Ga", 0.5, 0.5, 0.1953], ["Ga", 0.6667, 0.8333, 0.1953], ["Ga", 0.5, 0.0, 0.1953], ["Ga", 0.6667, 0.3333, 0.1953], ["Ga", 0.8333, 0.6667, 0.1953], ["Ga", 0.8333, 0.1667, 0.1953], ["N", 0.1667, 0.6667, 0.2074], ["N", 0.3333, 1.0, 0.2074], ["N", 0.1667, 0.1667, 0.2074], ["N", 0.3333, 0.5, 0.2074], ["N", 0.5, 0.8333, 0.2074], ["N", 0.5, 0.3333, 0.2074], ["N", 0.6667, 0.6667, 0.2074], ["N", 0.8333, 1.0, 0.2074], ["N", 0.6667, 0.1667, 0.2074], ["N", 0.8333, 0.5, 0.2074], ["N", 0.0, 0.8333, 0.2074], ["N", 1.0, 0.3333, 0.2074], ["H", 0.3333, 1.0, 0.2265], ["H", 0.1667, 0.1667, 0.2265], ["H", 0.3333, 0.5, 0.2265], ["H", 0.5, 0.8333, 0.2265], ["H", 0.6667, 0.6667, 0.2265], ["H", 0.6667, 0.1667, 0.2265], ["H", 0.8333, 0.5, 0.2265], ["H", 0.0, 0.8333, 0.2265], ["H", 1.0, 0.3333, 0.2265], ["O", 0.3255, 0.0725, 0.7985], ["Ca", 0.3299, 0.1361, 0.9069], ["Ca", 0.729, 0.4265, 0.571], ["O", 0.5786, 0.3046, 0.8523], ["O", 0.4846, 0.7034, 0.6119], ["O", 0.1048, 0.8241, 0.9646], ["O", 0.8395, 0.8976, 0.907], ["O", 0.1923, 0.3628, 0.9643], ["Ca", 0.2611, 0.246, 0.5918], ["O", 0.2377, 0.6318, 0.7039], ["O", 0.8431, 0.686, 0.9683], ["Ca", 0.5366, 0.8818, 0.5849], ["Ca", 0.1456, 0.9708, 0.7032], ["O", 0.272, 0.0282, 0.6693], ["Ca", 0.8082, 0.0155, 0.6627], ["O", 0.5021, 0.5352, 0.8281], ["O", 0.9184, 0.0109, 0.7614], ["Ca", 0.0557, 0.1456, 0.8841], ["O", 0.0882, 0.0057, 0.9123], ["Ca", 0.7362, 0.638, 0.6904], ["Ca", 0.1189, 0.9973, 0.7738], ["O", 0.7091, 0.7694, 0.6568], ["O", 0.4509, 0.3732, 0.9131], ["Ca", 0.1659, 0.7392, 0.7574], ["O", 0.9481, 0.5339, 0.7693], ["Ca", 0.5056, 0.3545, 0.9513], ["O", 0.3176, 0.1628, 0.9626], ["Ca", 0.4347, 0.0741, 0.7433], ["Ca", 0.1186, 0.1488, 0.9477], ["Ca", 0.6683, 0.1603, 0.9438], ["O", 0.4649, 0.9807, 0.6204], ["Ca", 0.4969, 0.4767, 0.7338], ["Ca", 0.3237, 0.5212, 0.5899], ["O", 0.6753, 0.9779, 0.6982], ["O", 0.4566, 0.9527, 0.7096], ["B", 0.0646, 0.1477, 0.689], ["Ca", 0.2969, 0.732, 0.6278], ["Ca", 0.6949, 0.0189, 0.8262], ["O", 0.1244, 0.7779, 0.6135], ["O", 0.3758, 0.9102, 0.7769], ["Ca", 0.3354, 0.0014, 0.5858], ["Ca", 0.63, 0.4449, 0.819], ["O", 0.7325, 0.4314, 0.6881], ["O", 0.8185, 0.6535, 0.5633], ["O", 0.33, 0.3971, 0.6256], ["Ca", 0.7694, 0.7545, 0.7654], ["O", 0.2542, 0.6011, 0.7743], ["O", 0.1909, 0.2042, 0.7009], ["B", 0.3936, 0.995, 0.7973], ["O", 0.5076, 0.2845, 0.7272], ["Ca", 0.4418, 0.9864, 0.6653], ["O", 0.8646, 0.1472, 0.625], ["B", 0.9551, 0.8965, 0.9157], ["O", 0.888, 0.1573, 0.7922], ["O", 0.6639, 0.1259, 0.7301], ["Ca", 0.6929, 0.7619, 0.9436], ["Ca", 0.6865, 0.2016, 0.626], ["O", 0.8527, 0.1581, 0.9635], ["O", 0.7298, 0.6279, 0.7316], ["Ca", 0.4375, 0.2785, 0.6864], ["O", 0.0918, 0.038, 0.6025], ["O", 0.9601, 0.9375, 0.966], ["O", 0.5996, 0.2171, 0.666], ["Ca", 0.993, 0.8228, 0.5861], ["O", 0.9872, 0.7633, 0.7777], ["Ca", 0.0531, 0.3558, 0.6444], ["O", 0.497, 0.4894, 0.5654], ["B", 0.5986, 0.0242, 0.7123], ["O", 0.1601, 0.8472, 0.5606], ["O", 0.3534, 0.1763, 0.5634], ["O", 0.1987, 0.9457, 0.7411], ["O", 0.3808, 0.7404, 0.668], ["O", 0.6859, 0.3454, 0.9653], ["Ca", 0.6474, 0.6656, 0.5889], ["O", 0.7954, 0.4055, 0.6065], ["Ca", 0.1293, 0.6501, 0.5778], ["O", 0.0171, 0.5144, 0.9637], ["O", 0.1376, 0.3, 0.9137], ["Ca", 0.7576, 0.3802, 0.7294], ["Ca", 0.1503, 0.4019, 0.7115], ["Ca", 0.6384, 0.8552, 0.8857], ["B", 0.5391, 0.6549, 0.8423], ["Ca", 0.458, 0.407, 0.8712], ["O", 0.2691, 0.4328, 0.7484], ["O", 0.1541, 0.3324, 0.5658], ["O", 0.4686, 0.6637, 0.7525], ["O", 0.5043, 0.9698, 0.9656], ["O", 0.8426, 0.3553, 0.6575], ["O", 0.1271, 0.5117, 0.6103], ["Ca", 0.1108, 0.9393, 0.639], ["Ca", 0.0003, 0.3425, 0.9392], ["O", 0.9341, 0.7826, 0.9307], ["O", 0.7681, 0.5679, 0.7884], ["O", 0.5565, 0.6453, 0.8678], ["O", 0.1387, 0.5879, 0.6617], ["O", 0.4899, 0.5336, 0.6918], ["Ca", 0.4714, 0.7789, 0.7921], ["Ca", 0.6818, 0.2177, 0.8834], ["Ca", 0.3487, 0.4927, 0.9301], ["O", 0.9482, 0.4742, 0.5591], ["O", 0.4922, 0.0648, 0.9099], ["O", 0.8281, 0.8013, 0.6172], ["B", 0.9719, 0.8123, 0.9585], ["B", 0.8113, 0.766, 0.6424], ["Ca", 0.392, 0.8645, 0.9326], ["O", 0.0115, 0.2298, 0.6806], ["O", 0.9734, 0.0039, 0.6877], ["B", 0.246, 0.6526, 0.6784], ["O", 0.7458, 0.0704, 0.8662], ["O", 0.2663, 0.1743, 0.8683], ["O", 0.816, 0.3364, 0.9169], ["B", 0.3295, 0.5648, 0.7583], ["O", 0.339, 0.6936, 0.5638], ["O", 0.9031, 0.7331, 0.6542], ["B", 0.8401, 0.0319, 0.7804], ["Ca", 0.4682, 0.5895, 0.6488], ["Ca", 0.8613, 0.1091, 0.7267], ["O", 0.7127, 0.9154, 0.7865], ["Ca", 0.3824, 0.1128, 0.8414], ["B", 0.9006, 0.6176, 0.7791], ["Ca", 0.8596, 0.5263, 0.9412], ["O", 0.4804, 0.002, 0.8167], ["Ca", 0.8799, 0.0227, 0.5934], ["O", 0.8314, 0.1455, 0.5642], ["O", 0.7005, 0.848, 0.565], ["B", 0.7294, 0.3363, 0.671], ["Ca", 0.0321, 0.3811, 0.7719], ["Ca", 0.9525, 0.5692, 0.6353], ["Ca", 0.4762, 0.7386, 0.7071], ["O", 0.5018, 0.7461, 0.9227], ["Ca", 0.9611, 0.3327, 0.5868], ["O", 0.5082, 0.0281, 0.5619], ["O", 0.5576, 0.7773, 0.832], ["O", 0.5214, 0.555, 0.9646], ["O", 0.9579, 0.331, 0.7334]]}, "structure_after_r2scan": {"lattice_angstrom": [[9.567, 5.524, 0.0], [-9.567, 5.524, 0.0], [0.0, 0.0, 53.185]], "sites_fractional": [["Ga", 0.9956, 0.495, 0.5264], ["Ga", 0.1693, 0.8367, 0.5275], ["Ga", 0.0016, 0.0013, 0.521], ["Ga", 0.1649, 0.3336, 0.5309], ["Ga", 0.3386, 0.6711, 0.5292], ["Ga", 0.3389, 0.1645, 0.53], ["Ga", 0.4983, 0.4987, 0.531], ["Ga", 0.6714, 0.835, 0.5302], ["Ga", 0.4996, 0.0001, 0.5291], ["Ga", 0.6633, 0.3292, 0.5173], ["Ga", 0.8302, 0.6678, 0.5294], ["Ga", 0.835, 0.1647, 0.5302], ["N", 0.1663, 0.6658, 0.5162], ["N", 0.3351, 0.0008, 0.515], ["N", 0.1715, 0.169, 0.5167], ["N", 0.3326, 0.499, 0.5172], ["N", 0.5058, 0.8359, 0.5163], ["N", 0.4977, 0.3342, 0.5152], ["N", 0.6643, 0.6655, 0.5167], ["N", 0.8336, 0.9998, 0.5152], ["N", 0.6697, 0.1644, 0.5152], ["N", 0.8305, 0.5021, 0.5146], ["N", 0.9974, 0.8309, 0.5154], ["N", 0.9998, 0.3296, 0.5158], ["Ga", 0.1681, 0.6669, 0.4794], ["Ga", 0.3341, 0.0005, 0.4791], ["Ga", 0.1696, 0.1698, 0.4791], ["Ga", 0.3331, 0.5002, 0.4803], ["Ga", 0.5007, 0.8331, 0.4798], ["Ga", 0.496, 0.3342, 0.4783], ["Ga", 0.6655, 0.6664, 0.4801], ["Ga", 0.8308, 0.9994, 0.4786], ["Ga", 0.667, 0.1623, 0.4782], ["Ga", 0.8359, 0.5035, 0.4778], ["Ga", 0.9996, 0.8312, 0.4784], ["Ga", 0.0004, 0.332, 0.4795], ["N", 0.0, 0.5, 0.4667], ["N", 0.1667, 0.8333, 0.4667], ["N", 0.0, 0.0, 0.4667], ["N", 0.1667, 0.3333, 0.4667], ["N", 0.3333, 0.6667, 0.4667], ["N", 0.3333, 0.1667, 0.4667], ["N", 0.5, 0.5, 0.4667], ["N", 0.6667, 0.8333, 0.4667], ["N", 0.5, 0.0, 0.4667], ["N", 0.6667, 0.3333, 0.4667], ["N", 0.8333, 0.6667, 0.4667], ["N", 0.8333, 0.1667, 0.4667], ["Ga", 0.0, 0.5, 0.4299], ["Ga", 0.1667, 0.8333, 0.4299], ["Ga", 0.0, 0.0, 0.4299], ["Ga", 0.1667, 0.3333, 0.4299], ["Ga", 0.3333, 0.6667, 0.4299], ["Ga", 0.3333, 0.1667, 0.4299], ["Ga", 0.5, 0.5, 0.4299], ["Ga", 0.6667, 0.8333, 0.4299], ["Ga", 0.5, 0.0, 0.4299], ["Ga", 0.6667, 0.3333, 0.4299], ["Ga", 0.8333, 0.6667, 0.4299], ["Ga", 0.8333, 0.1667, 0.4299], ["N", 0.1667, 0.6667, 0.4178], ["N", 0.3333, 1.0, 0.4178], ["N", 0.1667, 0.1667, 0.4178], ["N", 0.3333, 0.5, 0.4178], ["N", 0.5, 0.8333, 0.4178], ["N", 0.5, 0.3333, 0.4178], ["N", 0.6667, 0.6667, 0.4178], ["N", 0.8333, 1.0, 0.4178], ["N", 0.6667, 0.1667, 0.4178], ["N", 0.8333, 0.5, 0.4178], ["N", 0.0, 0.8333, 0.4178], ["N", 1.0, 0.3333, 0.4178], ["Ga", 0.1667, 0.6667, 0.3811], ["Ga", 0.3333, 1.0, 0.3811], ["Ga", 0.1667, 0.1667, 0.3811], ["Ga", 0.3333, 0.5, 0.3811], ["Ga", 0.5, 0.8333, 0.3811], ["Ga", 0.5, 0.3333, 0.3811], ["Ga", 0.6667, 0.6667, 0.3811], ["Ga", 0.8333, 1.0, 0.3811], ["Ga", 0.6667, 0.1667, 0.3811], ["Ga", 0.8333, 0.5, 0.3811], ["Ga", 0.0, 0.8333, 0.3811], ["Ga", 1.0, 0.3333, 0.3811], ["N", 0.0, 0.5, 0.369], ["N", 0.1667, 0.8333, 0.369], ["N", 0.0, 0.0, 0.369], ["N", 0.1667, 0.3333, 0.369], ["N", 0.3333, 0.6667, 0.369], ["N", 0.3333, 0.1667, 0.369], ["N", 0.5, 0.5, 0.369], ["N", 0.6667, 0.8333, 0.369], ["N", 0.5, 0.0, 0.369], ["N", 0.6667, 0.3333, 0.369], ["N", 0.8333, 0.6667, 0.369], ["N", 0.8333, 0.1667, 0.369], ["Ga", 0.0, 0.5, 0.3322], ["Ga", 0.1667, 0.8333, 0.3322], ["Ga", 0.0, 0.0, 0.3322], ["Ga", 0.1667, 0.3333, 0.3322], ["Ga", 0.3333, 0.6667, 0.3322], ["Ga", 0.3333, 0.1667, 0.3322], ["Ga", 0.5, 0.5, 0.3322], ["Ga", 0.6667, 0.8333, 0.3322], ["Ga", 0.5, 0.0, 0.3322], ["Ga", 0.6667, 0.3333, 0.3322], ["Ga", 0.8333, 0.6667, 0.3322], ["Ga", 0.8333, 0.1667, 0.3322], ["N", 0.1667, 0.6667, 0.3202], ["N", 0.3333, 1.0, 0.3202], ["N", 0.1667, 0.1667, 0.3202], ["N", 0.3333, 0.5, 0.3202], ["N", 0.5, 0.8333, 0.3202], ["N", 0.5, 0.3333, 0.3202], ["N", 0.6667, 0.6667, 0.3202], ["N", 0.8333, 1.0, 0.3202], ["N", 0.6667, 0.1667, 0.3202], ["N", 0.8333, 0.5, 0.3202], ["N", 0.0, 0.8333, 0.3202], ["N", 1.0, 0.3333, 0.3202], ["H", 0.3333, 1.0, 0.301], ["H", 0.1667, 0.1667, 0.301], ["H", 0.3333, 0.5, 0.301], ["H", 0.5, 0.8333, 0.301], ["H", 0.6667, 0.6667, 0.301], ["H", 0.6667, 0.1667, 0.301], ["H", 0.8333, 0.5, 0.301], ["H", 0.0, 0.8333, 0.301], ["H", 1.0, 0.3333, 0.301], ["Ga", 0.0023, 0.5005, 0.9975], ["Ga", 0.1595, 0.8346, 0.9979], ["Ga", 0.9943, 0.9909, 0.9998], ["Ga", 0.1678, 0.3371, 0.9979], ["Ga", 0.3306, 0.666, 0.0061], ["Ga", 0.3293, 0.1635, 0.9972], ["Ga", 0.5019, 0.5118, 0.9983], ["Ga", 0.6676, 0.835, 0.0073], ["Ga", 0.4993, 0.9995, 0.9975], ["Ga", 0.6725, 0.3363, 0.9995], ["Ga", 0.8357, 0.6669, 0.0018], ["Ga", 0.8374, 0.1691, 0.9972], ["N", 0.1663, 0.671, 0.0114], ["N", 0.332, 0.9983, 0.0104], ["N", 0.1622, 0.1643, 0.0104], ["N", 0.3342, 0.5014, 0.0125], ["N", 0.4991, 0.8336, 0.0127], ["N", 0.4996, 0.3379, 0.0098], ["N", 0.6681, 0.6682, 0.0131], ["N", 0.8342, 0.0023, 0.0121], ["N", 0.6671, 0.165, 0.0109], ["N", 0.8375, 0.5013, 0.0123], ["N", 0.9993, 0.8329, 0.0139], ["N", 0.0017, 0.3351, 0.0114], ["Ga", 0.1635, 0.6672, 0.0487], ["Ga", 0.3327, 1.0, 0.0475], ["Ga", 0.1666, 0.1666, 0.0476], ["Ga", 0.3331, 0.4977, 0.0492], ["Ga", 0.4993, 0.8351, 0.0501], ["Ga", 0.4996, 0.3332, 0.0473], ["Ga", 0.6668, 0.6645, 0.0498], ["Ga", 0.8366, 0.0036, 0.0492], ["Ga", 0.6673, 0.1666, 0.0477], ["Ga", 0.8341, 0.4993, 0.0486], ["Ga", 0.0005, 0.8338, 0.0494], ["Ga", 0.0003, 0.3338, 0.0477], ["N", 0.0, 0.5, 0.0609], ["N", 0.1667, 0.8333, 0.0609], ["N", 0.0, 0.0, 0.0609], ["N", 0.1667, 0.3333, 0.0609], ["N", 0.3333, 0.6667, 0.0609], ["N", 0.3333, 0.1667, 0.0609], ["N", 0.5, 0.5, 0.0609], ["N", 0.6667, 0.8333, 0.0609], ["N", 0.5, 0.0, 0.0609], ["N", 0.6667, 0.3333, 0.0609], ["N", 0.8333, 0.6667, 0.0609], ["N", 0.8333, 0.1667, 0.0609], ["Ga", 0.0, 0.5, 0.0977], ["Ga", 0.1667, 0.8333, 0.0977], ["Ga", 0.0, 0.0, 0.0977], ["Ga", 0.1667, 0.3333, 0.0977], ["Ga", 0.3333, 0.6667, 0.0977], ["Ga", 0.3333, 0.1667, 0.0977], ["Ga", 0.5, 0.5, 0.0977], ["Ga", 0.6667, 0.8333, 0.0977], ["Ga", 0.5, 0.0, 0.0977], ["Ga", 0.6667, 0.3333, 0.0977], ["Ga", 0.8333, 0.6667, 0.0977], ["Ga", 0.8333, 0.1667, 0.0977], ["N", 0.1667, 0.6667, 0.1097], ["N", 0.3333, 1.0, 0.1097], ["N", 0.1667, 0.1667, 0.1097], ["N", 0.3333, 0.5, 0.1097], ["N", 0.5, 0.8333, 0.1097], ["N", 0.5, 0.3333, 0.1097], ["N", 0.6667, 0.6667, 0.1097], ["N", 0.8333, 1.0, 0.1097], ["N", 0.6667, 0.1667, 0.1097], ["N", 0.8333, 0.5, 0.1097], ["N", 0.0, 0.8333, 0.1097], ["N", 1.0, 0.3333, 0.1097], ["Ga", 0.1667, 0.6667, 0.1465], ["Ga", 0.3333, 1.0, 0.1465], ["Ga", 0.1667, 0.1667, 0.1465], ["Ga", 0.3333, 0.5, 0.1465], ["Ga", 0.5, 0.8333, 0.1465], ["Ga", 0.5, 0.3333, 0.1465], ["Ga", 0.6667, 0.6667, 0.1465], ["Ga", 0.8333, 1.0, 0.1465], ["Ga", 0.6667, 0.1667, 0.1465], ["Ga", 0.8333, 0.5, 0.1465], ["Ga", 0.0, 0.8333, 0.1465], ["Ga", 1.0, 0.3333, 0.1465], ["N", 0.0, 0.5, 0.1585], ["N", 0.1667, 0.8333, 0.1585], ["N", 0.0, 0.0, 0.1585], ["N", 0.1667, 0.3333, 0.1585], ["N", 0.3333, 0.6667, 0.1585], ["N", 0.3333, 0.1667, 0.1585], ["N", 0.5, 0.5, 0.1585], ["N", 0.6667, 0.8333, 0.1585], ["N", 0.5, 0.0, 0.1585], ["N", 0.6667, 0.3333, 0.1585], ["N", 0.8333, 0.6667, 0.1585], ["N", 0.8333, 0.1667, 0.1585], ["Ga", 0.0, 0.5, 0.1953], ["Ga", 0.1667, 0.8333, 0.1953], ["Ga", 0.0, 0.0, 0.1953], ["Ga", 0.1667, 0.3333, 0.1953], ["Ga", 0.3333, 0.6667, 0.1953], ["Ga", 0.3333, 0.1667, 0.1953], ["Ga", 0.5, 0.5, 0.1953], ["Ga", 0.6667, 0.8333, 0.1953], ["Ga", 0.5, 0.0, 0.1953], ["Ga", 0.6667, 0.3333, 0.1953], ["Ga", 0.8333, 0.6667, 0.1953], ["Ga", 0.8333, 0.1667, 0.1953], ["N", 0.1667, 0.6667, 0.2074], ["N", 0.3333, 1.0, 0.2074], ["N", 0.1667, 0.1667, 0.2074], ["N", 0.3333, 0.5, 0.2074], ["N", 0.5, 0.8333, 0.2074], ["N", 0.5, 0.3333, 0.2074], ["N", 0.6667, 0.6667, 0.2074], ["N", 0.8333, 1.0, 0.2074], ["N", 0.6667, 0.1667, 0.2074], ["N", 0.8333, 0.5, 0.2074], ["N", 0.0, 0.8333, 0.2074], ["N", 1.0, 0.3333, 0.2074], ["H", 0.3333, 1.0, 0.2265], ["H", 0.1667, 0.1667, 0.2265], ["H", 0.3333, 0.5, 0.2265], ["H", 0.5, 0.8333, 0.2265], ["H", 0.6667, 0.6667, 0.2265], ["H", 0.6667, 0.1667, 0.2265], ["H", 0.8333, 0.5, 0.2265], ["H", 0.0, 0.8333, 0.2265], ["H", 1.0, 0.3333, 0.2265], ["O", 0.3192, 0.0523, 0.7982], ["Ca", 0.3423, 0.1404, 0.9048], ["Ca", 0.7332, 0.4253, 0.5709], ["O", 0.6018, 0.3367, 0.8512], ["O", 0.4876, 0.6883, 0.6119], ["O", 0.1043, 0.8212, 0.9649], ["O", 0.8539, 0.8991, 0.9048], ["O", 0.1941, 0.3592, 0.9643], ["Ca", 0.2655, 0.2414, 0.5905], ["O", 0.302, 0.6313, 0.7066], ["O", 0.8434, 0.6881, 0.9676], ["Ca", 0.5473, 0.8818, 0.5863], ["Ca", 0.1688, 0.963, 0.7032], ["O", 0.3146, 0.0372, 0.6717], ["Ca", 0.8281, 0.0061, 0.659], ["O", 0.5486, 0.6106, 0.8152], ["O", 0.9322, 0.0057, 0.7639], ["Ca", 0.0632, 0.1519, 0.8827], ["O", 0.1015, 0.0082, 0.9108], ["Ca", 0.7488, 0.6202, 0.6872], ["Ca", 0.1317, 0.9862, 0.7713], ["O", 0.7138, 0.7503, 0.6564], ["O", 0.4607, 0.3786, 0.9138], ["Ca", 0.189, 0.7337, 0.7582], ["O", 0.9534, 0.5233, 0.7655], ["Ca", 0.51, 0.3581, 0.9522], ["O", 0.3235, 0.1647, 0.9629], ["Ca", 0.4663, 0.0635, 0.7447], ["Ca", 0.128, 0.1483, 0.9466], ["Ca", 0.6738, 0.1674, 0.9434], ["O", 0.4867, 0.9757, 0.6217], ["Ca", 0.5165, 0.4671, 0.7333], ["Ca", 0.3256, 0.5154, 0.5892], ["O", 0.7211, 0.9859, 0.6983], ["O", 0.5001, 0.9539, 0.7107], ["B", 0.0662, 0.1187, 0.6861], ["Ca", 0.3171, 0.726, 0.63], ["Ca", 0.7149, 0.0433, 0.825], ["O", 0.1508, 0.7811, 0.6148], ["O", 0.3943, 0.9002, 0.7801], ["Ca", 0.3377, 0.9969, 0.587], ["Ca", 0.6845, 0.5183, 0.8235], ["O", 0.7708, 0.4214, 0.6901], ["O", 0.8245, 0.6541, 0.5639], ["O", 0.3057, 0.3796, 0.6249], ["Ca", 0.7619, 0.7527, 0.7646], ["O", 0.2705, 0.5885, 0.7738], ["O", 0.1319, 0.145, 0.7091], ["B", 0.4044, 0.9921, 0.7988], ["O", 0.5466, 0.2816, 0.7297], ["Ca", 0.4768, 0.9794, 0.6674], ["O", 0.8799, 0.1448, 0.6219], ["B", 0.9686, 0.8994, 0.9143], ["O", 0.9016, 0.1617, 0.7923], ["O", 0.7027, 0.116, 0.7331], ["Ca", 0.7013, 0.7581, 0.9404], ["Ca", 0.7053, 0.1969, 0.6262], ["O", 0.8523, 0.1593, 0.9635], ["O", 0.7158, 0.6884, 0.7245], ["Ca", 0.4995, 0.2696, 0.688], ["O", 0.112, 0.031, 0.6025], ["O", 0.9659, 0.9411, 0.9655], ["O", 0.6487, 0.2063, 0.6678], ["Ca", 0.0005, 0.8108, 0.5898], ["O", 0.9974, 0.7535, 0.7748], ["Ca", 0.095, 0.3455, 0.6417], ["O", 0.4992, 0.4866, 0.5653], ["B", 0.642, 0.0244, 0.7134], ["O", 0.1606, 0.8455, 0.5612], ["O", 0.366, 0.1752, 0.5632], ["O", 0.2294, 0.9361, 0.7403], ["O", 0.4306, 0.7476, 0.6694], ["O", 0.6914, 0.35, 0.9654], ["Ca", 0.6534, 0.6668, 0.5881], ["O", 0.7982, 0.3997, 0.6063], ["Ca", 0.1438, 0.6528, 0.5777], ["O", 0.0214, 0.512, 0.9639], ["O", 0.1438, 0.3008, 0.9135], ["Ca", 0.7944, 0.3558, 0.7312], ["Ca", 0.1727, 0.3929, 0.7084], ["Ca", 0.6677, 0.8596, 0.8799], ["B", 0.5838, 0.6889, 0.8369], ["Ca", 0.4833, 0.4201, 0.8731], ["O", 0.2947, 0.4273, 0.7468], ["O", 0.1545, 0.3248, 0.5654], ["O", 0.4941, 0.6522, 0.7558], ["O", 0.5069, 0.9679, 0.9645], ["O", 0.8842, 0.364, 0.6566], ["O", 0.1316, 0.5127, 0.6101], ["Ca", 0.137, 0.949, 0.6412], ["Ca", 0.0044, 0.3405, 0.9392], ["O", 0.9432, 0.7868, 0.9302], ["O", 0.7736, 0.5618, 0.7843], ["O", 0.6303, 0.6445, 0.8574], ["O", 0.209, 0.5489, 0.665], ["O", 0.5064, 0.4816, 0.6884], ["Ca", 0.4885, 0.7626, 0.7939], ["Ca", 0.7045, 0.2277, 0.8824], ["Ca", 0.3503, 0.4895, 0.9302], ["O", 0.9562, 0.4779, 0.5597], ["O", 0.5107, 0.0755, 0.9086], ["O", 0.8302, 0.8118, 0.6164], ["B", 0.9755, 0.8145, 0.9583], ["B", 0.8146, 0.7552, 0.6404], ["Ca", 0.4198, 0.8708, 0.9286], ["O", 0.0265, 0.2093, 0.6772], ["O", 0.0212, 0.9925, 0.6737], ["B", 0.3083, 0.644, 0.6811], ["O", 0.7833, 0.089, 0.866], ["O", 0.2886, 0.1968, 0.8675], ["O", 0.8257, 0.3432, 0.9171], ["B", 0.3519, 0.5548, 0.7585], ["O", 0.3466, 0.6891, 0.5635], ["O", 0.9023, 0.7081, 0.6488], ["B", 0.8549, 0.0321, 0.7821], ["Ca", 0.465, 0.5633, 0.6493], ["Ca", 0.9065, 0.1064, 0.7273], ["O", 0.7287, 0.9177, 0.7894], ["Ca", 0.4051, 0.1495, 0.8372], ["B", 0.9072, 0.6093, 0.7753], ["Ca", 0.869, 0.5309, 0.9413], ["O", 0.5012, 0.0288, 0.8179], ["Ca", 0.8958, 0.0213, 0.5912], ["O", 0.8354, 0.1442, 0.5636], ["O", 0.7052, 0.8476, 0.5643], ["B", 0.7749, 0.3334, 0.6719], ["Ca", 0.0544, 0.3782, 0.7708], ["Ca", 0.9681, 0.556, 0.6327], ["Ca", 0.5442, 0.7478, 0.7098], ["O", 0.5163, 0.7413, 0.9182], ["Ca", 0.9638, 0.3295, 0.5867], ["O", 0.5048, 0.0138, 0.5624], ["O", 0.5775, 0.8099, 0.8384], ["O", 0.5219, 0.5592, 0.9646], ["O", 0.989, 0.3296, 0.7322]]}, "definitions": "The barrier for holes is the channel's valence edge less the insulator's, and that for electrons is the insulator's conduction edge less the channel's. By our own rule, the glass's valence edge passes over one filled level for every 20 anions, which in oxides usually puts it 0.2 to 0.7 eV under the highest, and with nitrogen can put it further. Its conduction edge passes over up to as many empty levels that are spread over fewer than ten atoms.", "run_times": ["r²SCAN and HSE06 on the channel's crystal (4 atoms): 11 s on 16 vCPUs (Intel Xeon).", "melt, quench and vibrations of the glass with PET-MAD, 6 runs (126 atoms): 1,220 to 2,320 s each on 4 vCPUs (AMD EPYC, Intel Xeon).", "r²SCAN relaxation of the glass in the DFT code, 6 runs (126 atoms): 156 to 1,029 s each on 16 vCPUs (AMD EPYC, Intel Xeon).", "levels of the glass in the DFT code, once with HSE06 and twice with dielectric-dependent PBE0, 6 runs (126 atoms): 625 to 845 s each on 16 vCPUs (Intel Xeon).", "melt and quench of the insulator on the channel with PET-MAD, 10 runs (303 atoms): 606 to 1,333 s each on 16 vCPUs (AMD EPYC, Intel Xeon).", "r²SCAN relaxation of the stack in the DFT code, 10 runs (393 atoms): 496 to 2,220 s each on 16 vCPUs (Intel Xeon)."]}